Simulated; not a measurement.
{"formula": "In4Se3S2", "space_group": "C2/m", "property": "surface energy and work function", "of": {"face": "(1 0 0)", "termination": "half a plane of Se, with In at 1.15 Å beneath it as cut"}, "method": {"name": "r²SCAN+rVV10 on a slab", "program": "dft", "known_error": "In our r²SCAN tests, work functions were 0.2 eV too low on average and up to 0.7 (37 faces of 16 crystals), and five elements' mean surface energies within 21% of measurement; compounds' are untested."}, "notes": ["The surface stress is rough: in our test on one face of a metal, it went from 0.8 to 1.9 N/m with the mesh and the thickness.", "The cut leaves half of one plane on each side, and a face that ends in a whole plane can have very different values.", "The cut breaks 7.8 In–Se (2.86 to 2.90 Å) and 5.2 In–S (2.76 Å) bonds per nm², for the two new faces together.", "The slab is bare and stoichiometric. A learned potential (PET-OMat) chose its cut and starting positions, from which r²SCAN+rVV10 relaxed it. A reconstruction may have been missed, and no other thickness was tried."], "caution": "Some of these results are doubtful; see the notes after them.", "structure": {"cell": {"a": 13.276, "b": 3.928, "c": 9.777, "beta": 120.74}, "sites": [["In", "4i", 0.2048, 0, 0.3176], ["In", "4i", 0.3993, 0, 0.1067], ["Se", "2a", 0, 0, 0], ["Se", "4i", 0.1943, 0, 0.7908], ["S", "4i", 0.3886, 0, 0.6094]], "relaxed_in": "r²SCAN+rVV10", "starting_structure": "a calculated one from the Alexandria database", "slab": {"atoms": 54, "thickness_A": 17.1, "surface_cell": {"a": 3.93, "b": 19.55, "gamma": 90.0}}}, "values": {"surface_energy_J_per_m2": 0.32, "work_function_eV": 4.76, "tensile_surface_stress_averaged_over_directions_N_per_m": 0.7, "outer_atoms_move_out_from_slab_middle_A": {"Se": -0.13}}, "ground_state": {"method": "r²SCAN+rVV10", "program": "dft", "energy_above_hull_meV_per_atom": 57, "magnetic_order": "none"}, "notes_on_the_results": {"notes": ["The atoms of so soft a crystal can stay where the learned potential left them, with forces under the limit, so the outer atoms' moves are unsure.", "Another cut of this face gives 0.29 J/m²."]}, "run_times": {"this_property": ["The learned potential PET-OMat, first guess at the structure, which DFT may not use (9 atoms): 11 s on 4 vCPUs (AMD EPYC).", "The learned potential PET-OMat, screening and relaxations of candidate slabs, 3 runs (at most 112 atoms): from 46 s (1 face) to 3.5 min (18 faces) on 16 vCPUs, summing to 5.6 min.", "r²SCAN+rVV10 relaxation in a fixed cell, 4 runs (cell with vacuum): from 52 s (27 atoms, 40 k-points, 6 steps) to 1.9 min (54 atoms, 20 k-points, 5 steps) on 16 vCPUs (AMD EPYC), summing to 5.5 min.", "r²SCAN+rVV10 single point, 7 runs: from 26 s (9 atoms, 1,008 k-points) to 93 s (54 atoms, 42 k-points, cell with vacuum) on 16 vCPUs (AMD EPYC), summing to 6.0 min.", "r²SCAN+rVV10 single point (9 atoms, 1,176 k-points): 4 s on one H100 GPU.", "Together these used 4.6 vCPU-hours and 4 s of an H100.", "These runs were for 4 cuts of its faces together."]}}